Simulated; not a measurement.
{"formula": "MgZnSe2", "space_group": "I-42d", "property": "surface energy and band edges", "of": {"face": "(1 0 2)", "termination": "MgZnSe2, with MgZnSe2 at 2.04 Å beneath it as cut"}, "method": {"name": "r²SCAN+rVV10 on a slab, with HSE06 for the band edges that are marked so", "program": "dft", "known_error": "In our tests on ten faces, ionisation energies were on average 0.4 eV off in HSE06 and 0.8 in r²SCAN, and up to 1.1 and 1.7 too low (MgO), and seven faces' affinities 0.3 and 0.4 eV off on average, and up to 0.9 and 1.2; the surface energy is untested."}, "notes": ["The cut breaks 4.2 Mg–Se (2.56 Å) and 4.2 Zn–Se (2.45 Å) bonds per nm², for the two new faces together.", "The slab is bare and stoichiometric. A learned potential (PET-OMat) chose its cut and starting positions, from which r²SCAN+rVV10 relaxed it, with its middle held. A reconstruction may have been missed.", "The remaining notes are on the crystal's structure and ground state.", "The gap in r²SCAN+rVV10 is typically 20 to 30% too narrow, by our tests."], "structure": {"cell": {"a": 5.8, "c": 11.514}, "sites": [["Mg", "4a", 0, 0, 0], ["Zn", "4b", 0, 0, 0.5], ["Se", "8d", 0.2657, 0.25, 0.125]], "relaxed_in": "r²SCAN+rVV10", "starting_structure": "a calculated one from the Alexandria database", "slab": {"atoms": 64, "thickness_A": 16.3, "surface_cell": {"a": 5.8, "b": 16.34, "gamma": 90.0}}}, "values": {"surface_energy_J_per_m2": 0.59, "ionisation_energy_eV": 6.21, "electron_affinity_eV": 3.63, "ionisation_energy_hse06_eV": 6.53, "electron_affinity_hse06_eV": 3.47, "gap_at_face_eV": 2.58, "tensile_surface_stress_averaged_over_directions_N_per_m": 0.2, "outer_atoms_move_out_from_slab_middle_A": {"Se": 0.15, "Mg": -0.39, "Zn": -0.5}}, "ground_state": {"method": "r²SCAN+rVV10", "program": "dft", "energy_above_hull_meV_per_atom": 25, "magnetic_order": "none"}, "run_times": {"this_property": ["The learned potential PET-OMat, first guess at the structure, which DFT may not use (8 atoms): 11 s on 4 vCPUs (AMD EPYC).", "The learned potential PET-OMat, screening and relaxations of candidate slabs, 3 runs (at most 128 atoms): from 26 s (1 face) to 4.8 min (13 faces) on 16 vCPUs, summing to 7.1 min.", "r²SCAN+rVV10 relaxation in a fixed cell, 8 runs (cell with vacuum): from 22 s (24 atoms, 9 k-points, 3 steps) to 2.2 min (64 atoms, 6 k-points, 9 steps) on 16 vCPUs (AMD EPYC), summing to 9.1 min.", "r²SCAN+rVV10 single point, 5 runs: from 7 s (8 atoms, 54 k-points) to 55 s (24 atoms, 9 k-points, cell with vacuum) on 4 vCPUs (AMD EPYC), summing to 2.0 min.", "r²SCAN+rVV10 single point, 10 runs (cell with vacuum): from 18 s (40 atoms, 3 k-points) to 67 s (64 atoms, 8 k-points) on 16 vCPUs (AMD EPYC), summing to 7.0 min.", "r²SCAN+rVV10 single point with band energies, 4 runs (cell with vacuum): from 64 s (40 atoms, 9 k-points, bands at 20 k-points) to 3.4 min (64 atoms, 8 k-points, bands at 18 k-points) on 16 vCPUs (AMD EPYC), summing to 9.7 min.", "r²SCAN+rVV10 single point with band energies, 2 runs (8 atoms, bands at 1 k-point): 8 s (75 k-points) and 9 s (32 k-points) on 4 vCPUs (AMD EPYC).", "HSE06 single point (8 atoms, 75 k-points): 13 s on 16 vCPUs (AMD EPYC).", "HSE06 single point, 4 runs (cell with vacuum): from 4.3 min (24 atoms, 4 k-points) to 92 min (48 atoms, 3 k-points) on 16 vCPUs (AMD EPYC), summing to 3.5 h.", "Together these used 65 vCPU-hours.", "These runs were for 4 cuts of its faces together."]}}